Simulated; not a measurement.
{"formula": "Li7UO6", "space_group": "R3", "property": "effective masses", "method": {"name": "r²SCAN+U without spin–orbit coupling or phonons, as the bare bands' conductivity masses, averaged over each edge's carriers at 300 K", "program": "The DFT code and BoltzTraP2 26.3.1"}, "notes": ["A carrier's mass is the harmonic mean over directions.", "The distance to the next band is the least at one k-point, among the states within 0.1 eV of the edge.", "A density-of-states mass is that of one band with both spins which would hold as many carriers.", "The moments are held in their order, which a real crystal may have lost at 300 K. Another order, even of nearly the same energy, can halve or double a heavy mass.", "Values are capped at 50 mₑ. A heavier mass is only rough, and the interpolation's noise can make it far too light.", "These masses can depend strongly on the U, and with the same U two codes differed by a quarter in one of our tests. Real carriers in such a crystal may hop as small polarons, which are left out.", "In reality an actinide's 5f bands are much changed by spin–orbit coupling and by correlation, which are left out, so the figures for any edge that is made of them are only a rough guide.", "Coordinates of k are in the reciprocal axes of the conventional cell.", "The remaining notes are on the crystal's structure and ground state.", "The ground state's moments on uranium are the spins alone, without the orbital moments that spin–orbit coupling brings. The real moments on uranium, and their order, may be quite different, or they may vanish.", "In our tests on UO₂, CeO₂ and CeF₃, the gap in r²SCAN+U was about 1 to 3 eV too narrow (against the measured gaps in Chen and Kaltsoyannis, J. Phys. Chem. C 126, 11426, 2022; Lukens et al., Chemical Science, 2023; and Itoh et al., Journal of Luminescence, 2009).", "With spin–orbit coupling a gap in r²SCAN+U is usually too narrow, so it needn't be nearer the real one than the gap without.", "r²SCAN+U can choose the wrong magnetic order, or give one to a crystal that really has none."], "caution": "Some of these results are doubtful; see the notes after them.", "structure": {"cell": {"a": 5.638, "c": 15.507}, "sites": [["Li", "3a", 0, 0, 0], ["Li", "9b", 0.0018, 0.3867, 0.4741], ["Li", "9b", 0.0143, 0.7264, 0.5674], ["U", "3a", 0, 0, 0.3557], ["O", "9b", 0.0419, 0.6772, 0.1084], ["O", "9b", 0.0442, 0.3416, 0.9362]], "relaxed_in": "r²SCAN+U (U = 1 eV on uranium)", "starting_structure": "a calculated one from the Alexandria database"}, "values": {"electron_mass_mₑ": 4.1, "electron_masses_by_direction_mₑ": {"in the ab plane": 5.6, "along c": 2.7}, "electron_density_of_states_mass_mₑ": 2.4, "effective_density_of_conduction_states_at_300_K_per_cm3": 9.4e+19, "conduction_bottom_at": "zone-boundary point k = (0, 0, 1.5)", "distance_to_the_next_conduction_band_of_its_spin_eV": 0.1, "distance_to_the_conduction_bottom_of_the_other_spin_eV": 0.11, "hole_mass_mₑ": "over 50", "hole_masses_by_direction_mₑ": {"in the ab plane": "over 50", "along c": "over 50"}, "hole_density_of_states_mass_mₑ": 26, "effective_density_of_valence_states_at_300_K_per_cm3": 3.4e+21, "valence_top_at": "zone-boundary point k = (0, 0, 1.5)", "distance_to_the_next_valence_band_of_its_spin_eV": 1.41, "distance_to_the_valence_top_of_the_other_spin_eV": 1.37}, "ground_state": {"method": "r²SCAN+U", "program": "dft", "energy_above_hull_meV_per_atom": 19, "magnetic_order": "ferromagnetic", "kind_of_order_is_decided_in_this_method": false}, "notes_on_the_results": {"notes": ["Holes, whose edge lies at the zone-boundary point k = (0, 0, 1.5): 160 mₑ in the ab plane and 5700 along c, with a harmonic mean of 240. Their density-of-states mass, that of one band with both spins which would hold as many carriers as all their valleys do, is 26.5 mₑ. At the edge's own wavevector, the next band of its spin lies 1.70 eV lower. Among the states within 0.1 eV of the edge, that vertical distance falls to about 1.41 eV. The other spin's edge lies about 1.37 eV lower.", "The remaining notes are on the crystal's structure and ground state.", "The crystal lies 19 meV per atom above another structure of this formula, one built by analogy with a form of Li₇BiO₆, in space group P1.", "The magnetic order is undecided, since the lowest states are too close to rank with confidence.", "The gap depends on the order: in r²SCAN+U and on the same k-points, another state, with opposed spins and no net moment, has a gap that is 0.07 eV wider."], "on_the_method": {"known_error": "We have no test on magnets or on bands as narrow as its electrons' and holes', whose masses depend strongly on the functional and the U, and whose real carriers often hop as small polarons."}}, "run_times": {"this_property": ["r²SCAN+U single point with band energies, 4 runs (14 atoms, 392 k-points, spin-polarised): from 21 s (bands at 74 k-points) to 50 s (bands at 320 k-points) on 16 vCPUs, summing to 2.3 min.", "BoltzTraP2, band interpolation and Boltzmann transport (14 atoms, 10 bands, 269 irreducible k-points): 7 s on 4 vCPUs (AMD EPYC).", "Together these used 37 vCPU-minutes."]}}